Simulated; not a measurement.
{"formula": "SbSeI", "space_group": "Pnma", "property": "the optical frequencies, with the atoms that move in each", "method": {"name": "lattice dynamics at Γ, starting from the crystal as relaxed in SCAN", "program": "VASP 6.6.1", "run_in": "SCAN", "as_run": ["VASP calculated the vibrations at Γ from displacements in SCAN, for the relaxed crystal."], "in_general": "The harmonic frequencies at the zone centre of the primitive cell are calculated in the ground state's own method and magnetic order, for a metal or an insulator. They leave out the longitudinal shift, anharmonicity and the rest of the zone, so they can't show that a crystal is stable. Against 15 or more crystals' measurements, r²SCAN's and HSE06's highest frequency was typically 2 or 3% off, more if soft. Our DFT code gives the force constants, or VASP the forces on displaced atoms, from which our own scripts take them. The scripts impose the crystal's symmetry and the acoustic sum rule, and find the modes."}, "notes": ["VASP calculated the vibrations at Γ from displacements in SCAN, for the relaxed crystal."], "caution": "Some of these results are doubtful; see the notes after them.", "values": {"lowest_optical_vibration_at_Γ_in_cm⁻¹": 18, "highest_vibration_at_Γ_without_the_longitudinal_shift_in_cm⁻¹": 214}, "structure": {"cell": {"a": 8.915, "b": 4.15, "c": 10.813}, "sites": [["Sb", "4c", 0.1075, 0.25, 0.1293], ["Se", "4c", 0.3335, 0.25, 0.4601], ["I", "4c", 0.0223, 0.25, 0.6801]], "relaxed_in": "SCAN", "starting_structure": "a measured one from the Crystallography Open Database"}, "notes_on_the_results": {"notes": ["Optical vibrations at Γ in cm⁻¹, each with the element that has the largest share of its kinetic energy: 18 (61% Sb), 28 (45% I), 37 (54% Sb), 38 (70% I), 39 (66% I), 42 (58% Sb), 47 (98% Sb), 50 (70% I), 51 (90% Sb), 53 (95% I), 57 (69% I), 60 (60% I), 64 (55% I), 65 (95% I), 68 (89% I), 91 (47% Sb), 99 (53% Sb), 100 (55% I), 105 (60% I), 116 (34% Se), 121 (75% Se), 121 (78% Se), 123 (43% Se), 129 (95% Se), 131 (95% Se), 166 (60% Se), 173 (61% Se), 177 (55% Se), 180 (53% Sb), 206 (70% Se), 210 (70% Se), 212 (57% Se), 214 (60% Se). In a polar crystal these are the transverse frequencies.", "The lowest frequency is too near zero to tell whether the crystal would distort, since for such a vibration a real one under 20 cm⁻¹ can't be told from an imaginary one.", "Each element's frequency in cm⁻¹, if one of its atoms moved in every primitive cell, all in step, with the other atoms held, as a root mean square over sites and directions: Sb 112, Se 146 and I 70. The root mean square of all the frequencies at Γ, with the three acoustic ones as zero, is 114 cm⁻¹."], "on_the_method": {"caveats": ["The lowest frequency is too near zero to tell whether the crystal would distort, since for such a vibration a real one under 20 cm⁻¹ can't be told from an imaginary one."]}}, "run_times": {"this_calculation": ["VASP, SCAN forces in one displaced cell for Γ phonons, 12 runs (12 atoms, 40 k-points): 3.2 to 5.9 min each on 16 vCPUs, summing to 55 min."]}}